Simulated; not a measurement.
{"formula": "Sr2MnCrN4", "space_group": "Pmmn", "property": "magnetic ordering temperature, exchange couplings and magnons", "method": {"name": "r²SCAN linear response, with a classical Monte Carlo", "program": "The DFT code and UppASD 6.0.2", "known_error": "On insulators it came within a fifth of the measured ordering temperature for 10 of 16 in our first test, but within a quarter for only 3 of 11 in a second, where it gave 0.5 to 5 times the measured one."}, "notes": ["These values belong to the calculated collinear order, which may well not be the real one, and another order would have others.", "The spins are turned slightly, with all the electrons free to relax, and the energy is mapped on E = −Σ J e·e over pairs of unit vectors, so a positive J favours parallel spins.", "The response is on a k-mesh of 60 points, with 332 empty bands and a smearing of 0.05 eV.", "The model leaves out anisotropy, which can hold a collinear order against a small gain.", "The Curie–Weiss temperature is much rougher than an ordering temperature, and can have the wrong sign where couplings compete.", "A coupling's neighbours are the number of such pairs that an atom of its first site has, on average.", "With the same couplings, quantum spins S would have mean-field and Curie–Weiss temperatures (S + 1)/S times as large as these classical ones.", "For Cr, Mn, Fe and Ni, r²SCAN's couplings are about 1.1 to 1.7 times too strong (judging by Alaei et al., arXiv:2504.15764). Classical spins order too low, which partly hides that in the temperature.", "The remaining notes are on the crystal's structure and ground state.", "r²SCAN can choose the wrong magnetic order, or give one to a crystal that really has none."], "caution": "Some of these results are doubtful; see the notes after them.", "values": {"neel_temperature_K": null, "mean_field_temperature_K": null, "curie_weiss_temperature_K": -510, "model_keeps_the_order": false, "magnon_bandwidth_meV": null, "mean_spins_with_what_they_induce_μB": {"Mn": 4.82}, "chief_couplings": [{"pair": "Mn–Mn", "distance_Å": 5.16, "neighbours": 4, "spins": "half opposed", "J_meV": -18.3}, {"pair": "Mn–Mn", "distance_Å": 5.63, "neighbours": 4, "spins": "half opposed", "J_meV": -3.8}, {"pair": "Mn–Mn", "distance_Å": 5.66, "neighbours": 2, "spins": "opposed", "J_meV": -12.9}, {"pair": "Mn–Mn", "distance_Å": 6.02, "neighbours": 2, "spins": "opposed", "J_meV": -2.4}, {"pair": "Mn–Mn", "distance_Å": 6.9, "neighbours": 2, "spins": "opposed", "J_meV": -5.7}]}, "structure": {"origin_choice": 2, "cell": {"a": 5.661, "b": 6.902, "c": 6.018}, "sites": [["Sr", "4e", 0.25, 0.0026, 0.2531], ["Mn", "2a", 0.25, 0.25, 0.7143], ["Cr", "2b", 0.25, 0.75, 0.6852], ["N", "4e", 0.25, 0.5291, 0.8323], ["N", "4f", 0.5083, 0.25, 0.491]], "relaxed_in": "r²SCAN", "starting_structure": "a calculated one from the Alexandria database"}, "ground_state": {"method": "r²SCAN", "program": "dft", "energy_above_hull_meV_per_atom": 73, "magnetic_order": "antiferromagnetic"}, "notes_on_the_results": {"notes": ["In this calculation it is an insulator.", "All of one atom's couplings add up to: Mn +40.7 meV. In such a sum each counts as positive where it favours this order. The model fades them out between 7 and 14 Å, and each sum is of the faded ones, though the chief couplings are given whole. Pairs that the crystal's symmetry relates have different couplings in this order, which no Heisenberg model on a rigid lattice would give. The couplings are therefore averaged, and then add up to: Mn +43.4 meV. In the model, parallel spins lie 88 meV per spin above this order, with the structure held.", "Cooled in UppASD, the model ends in another collinear order, 3.4 meV per spin below this order. That gain is 13.6% of the cooled state's energy. In that state the Mn–Mn pairs at 5.16 Å that are parallel in this order have a mean cosine of −1.00, and the Mn–Mn pairs at 5.66 Å that are opposed in this order have a mean cosine of +1.00. That is for the averaged couplings. With those that were calculated, a small turn lowers this order's energy markedly, so a canted state or another order may lie lower.", "In a classical Monte Carlo (UppASD) the cooled state orders at 92 K, against 195 K in mean field. Since that state isn't the collinear order that was calculated, neither of its temperatures is given as a value. Couplings from small turns may not hold so far from the calculated order, so they suggest only that turning some spins would lower it.", "The remaining notes are on the crystal's structure and ground state.", "Without a U, the gap in r²SCAN of a compound with moments on an open d shell can be several times too narrow."]}, "run_times": {"this_property": ["r²SCAN single point (32 atoms, 32 k-points, spin-polarised, light settings): 15 s on 16 vCPUs (AMD EPYC).", "r²SCAN single point with exchange couplings (32 atoms, 60 k-points, spin-polarised): 12 min on 16 vCPUs (AMD EPYC).", "UppASD, classical Heisenberg Monte Carlo temperature scan with the model's ground state (4 spins and 200 couplings per cell, supercells of some thousands of spins): 44 s on 16 vCPUs (AMD EPYC).", "Together these used 3.5 vCPU-hours."]}}